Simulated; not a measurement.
{"formula": "TlSrSeCl", "space_group": "R3m", "property": "band gap", "method": {"name": "HSE06, without phonons or spin–orbit coupling, but for the values that name the coupling", "program": "dft", "known_error": "In our tests on ten halides of Tl or Pb, HSE06 without spin–orbit coupling missed the measured gap by 0.3 eV on average, either way."}, "notes": ["The change that spin–orbit coupling makes to the gap is from HSE06 made self-consistent with it.", "In our tests on five halides of Tl or Pb, HSE06's gap with the coupling was 0.4 to 1.0 eV narrower than the measured one.", "Coordinates of k are in the reciprocal axes of the conventional cell."], "structure": {"cell": {"a": 4.361, "c": 23.339}, "sites": [["Tl", "3a", 0, 0, 0], ["Sr", "3a", 0, 0, 0.1821], ["Se", "3a", 0, 0, 0.5895], ["Cl", "3a", 0, 0, 0.7833]], "relaxed_in": "r²SCAN+rVV10", "starting_structure": "a calculated one from the Alexandria database"}, "values": {"band_gap_eV": 3.17, "gap_type": "direct", "valence_top_at": "zone-boundary point k = (0, 0, 1.5)", "conduction_bottom_at": "zone-boundary point k = (0, 0, 1.5)", "least_direct_gap_eV": 3.17, "band_gap_with_spin_orbit_eV": 3.0, "gap_type_with_spin_orbit": "indirect, but nearly direct", "least_direct_gap_with_spin_orbit_eV": 3.01}, "ground_state": {"method": "r²SCAN+rVV10", "program": "dft", "energy_above_hull_meV_per_atom": 47, "band_gap_eV": 2.82, "band_gap_with_spin_orbit_eV": 2.66, "magnetic_order": "none"}, "run_times": {"this_property": ["HSE06 single point with band energies, 2 runs (4 atoms): 6 s (32 k-points, bands at 1 k-point) and 12 s (81 k-points, bands at 3 k-points) on 16 vCPUs (Intel Xeon).", "HSE06+SOC single point with band energies (4 atoms, 32 k-points, bands at 1 k-point): 42 s on 16 vCPUs (Intel Xeon).", "Together these used 16 vCPU-minutes."]}}